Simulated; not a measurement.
{"formula": "Zr2MnOs3", "space_group": "R-3m", "property": "optical response and colour of a metal", "method": {"name": "r²SCAN", "program": "dft", "known_error": "In our tests on 21 metals, its reflectance near 633 nm missed the measured one by 4 percentage points in the median, but by 19 to 28 in copper, TiN and AuAl₂, and in an earlier test by 38 in VN."}, "notes": ["The spectrum is that of independent particles, without local fields or spin–orbit coupling. The free electrons' damping isn't calculated, but taken as 0.1 eV. The transitions between bands are smeared by 0.1 eV, and their lifetimes, which would smooth peaks and dips, are left out.", "A reflectance is a flat surface's at normal incidence, and the colour is that of its mirror reflection in daylight. They and ε are means over polarisations. The film is free-standing and has that mean ε, and the sunlight is AM1.5G. The sphere is far smaller than the wavelength, and a value for a range is a mean over photon energy.", "These are the figures of the magnetic order that is given, and can change much with that order. The plasma energy and colour can be far off if the moments are false.", "The lowest plasmon is taken as the first energy at which ε₁ rises through zero with an ε₂ under 2, or under 5 if that zero is sharp. The strongest peak of energy loss can lie far higher. Over 8 eV ε₁ often grazes zero, so the plasmon can be many eV wide, and another zero could have counted. Its energy hasn't been tested against measurement.", "The remaining notes are on the crystal's structure and ground state.", "r²SCAN can give a metal moments that are too large, or that the real one lacks, and can choose the wrong order."], "structure": {"cell": {"a": 5.262, "c": 12.374}, "sites": [["Zr", "6c", 0, 0, 0.3754], ["Mn", "3a", 0, 0, 0], ["Os", "9d", 0.5, 0, 0.5]], "relaxed_in": "r²SCAN", "starting_structure": "a calculated one, made by putting other elements into a structure from the Materials Project or the Crystallography Open Database and relaxing it with the learned potential PET-OMat"}, "values": {"unscreened_plasma_energy_of_free_electrons_eV": 3.45, "least_unscreened_plasma_energy_over_polarisations_eV": 3.34, "polarisation_of_plasmon_and_onset": "none, as they are those of the mean ε", "lowest_plasmon_eV": 16.2, "interband_onset_eV": null, "reflectance_percent": {"450 nm": 58, "550 nm": 61, "633 nm": 61, "650 nm": 61}, "permittivity_at_633_nm": {"ε1": 0.07, "ε2": 32}, "interband_ε2": {"0.5 eV": 79, "0.75 eV": 72, "1 eV": 56, "1.25 eV": 45, "1.5 eV": 41, "2 eV": 32, "3 eV": 19, "5 eV": 12}, "colour_CIELAB": {"L*": 83, "a*": -1, "b*": 3, "C*": 3}, "sunlight_absorbed_by_an_opaque_piece_percent": 37, "daylight_through_a_10_nm_film_percent": 14, "width_of_hyperbolic_range_eV": 0.0, "absorption_of_a_small_sphere_in_water_um2_per_um3": {"400 to 700 nm": 11, "700 to 1350 nm": 3.3}, "mean_interband_ε2_from_800_to_2500_nm": 57}, "ground_state": {"method": "r²SCAN", "program": "dft", "energy_above_hull_meV_per_atom": 24, "magnetic_order": "ferromagnetic"}, "notes_on_the_results": {"notes": ["The free electrons' plasma energy is 3.45 eV (3.5 across c and 3.3 along c). The mean ε₁ first rises through zero at 0.44 eV, but with an ε₂ of 95 that is too damped to count as a plasmon. The lowest zero that is sharp, or has little loss, is the plasmon at 16.20 eV.", "The mean ε₂ of the transitions between bands is already over 1 at 0.3 eV, the lowest energy that is looked at, so no onset is given. A clear window, in which it stays under 1 just above the plasmon, is looked for only where the plasmon lies under 5 eV.", "At 633 nm, by axis, ε is −2.1 + 30i across c and 4.3 + 37i along c.", "The absorption of a small sphere of it in water has no strong, clear peak between 0.5 and 5 eV, but rises to 43 μm² per μm³ by 5 eV. The sphere's plasmon needs ε₁ near −3.5 and a small ε₂.", "From 1.50 eV to 2.08 eV, ε₁ is negative for one polarisation and positive for another, and that is the widest of several such stretches. But to count as hyperbolic it has to be larger in size than ε₂ in both, and no such range is 0.05 eV wide. Within that stretch it comes nearest at 1.76 eV, where ε is −4.0 + 34i across c and 5.5 + 37i along c."]}, "run_times": {"this_property": ["r²SCAN single point with independent-particle optics (6 atoms, 1,024 k-points, 107 bands, k·p interpolation between the k-points, spin-polarised): 66 s on 4 vCPUs (AMD EPYC)."]}}